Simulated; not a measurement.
{"title": "Selective deposition: the packing of a layer of SiMe₂(NMe₂)₂ [bis(dimethylamino)dimethylsilane] on amorphous Al₂O₃ with 7.2 OH per nm²", "series": [{"series": "Selective deposition: a layer of SiMe₂(NMe₂)₂ [bis(dimethylamino)dimethylsilane] on each surface", "what_changes": "the surface"}, {"series": "Selective deposition: a layer of each inhibitor on amorphous Al₂O₃ with 7.2 OH per nm²", "what_changes": "the inhibitor"}], "layer": "a layer of SiC₄H₁₂N from SiMe₂(NMe₂)₂, held by Si–O bonds, in place of some of the face's H", "equation": "SiMe₂(NMe₂)₂ + H* → SiC₄H₁₂N* + C₂H₇N", "notation": "A star marks what is bound to the surface.", "method": {"slab": "The slab was cut from a glass that the learned potential PET-MAD-S 1.6 quenched from the melt, and that r²SCAN+rVV10 relaxed to zero stress. Its lower part is held, and carries three split water molecules. That potential placed the water, and annealed the slab, and r²SCAN+rVV10 then chose among several forms. For this record DFT relaxed all but the 52 held atoms of the slab's 111 (Al₃₆H₁₄O₆₁), in a periodic cell of 10.36 by 10.70 Å at 90° (1.11 nm²) that is 30 Å high.", "dft": "Plane-wave PAW DFT, with a cutoff of 540 eV (around which the plane waves fade out), the Γ point alone, Gaussian smearing of 0.01 eV and a dipole correction. Each gas is one molecule in a box, at the same cutoff. Structures were converged on r²SCAN+rVV10's own forces, nearly always to 0.04 eV/Å, and to 0.1 unless a doubt says otherwise, by our optimiser, in which a learned potential only chooses the next point. Each energy is then a single point with a search for lower electronic states, magnetic ones included. The values in HSE06-D3(BJ), optB88-vdW, rev-vdW-DF2 and ωB97M-V are such single points on r²SCAN+rVV10's structures, and not those methods' own minima or saddles.", "form": "Its form is the product of a first reaction on the clean face: exchange of its NMe₂ with the face's O–H.", "search": "Molecules were added one at a time, from 261 starts in all, which the potential PET-MAD (PET-MAD-S 1.6, learned from r²SCAN without spin), with D3(BJ) added, relaxed and ranked. In that search each took the lowest site that was left, and the earlier ones kept theirs, though DFT may have preferred other sites at each coverage. The best were also annealed from 450 K with a second learned potential. At each listed coverage DFT took a few steps from the best few of each search, and relaxed the lowest. A lower packing may exist.", "lower_forms": "In r²SCAN+rVV10, the search for a precursor's reactions on this layer found the cell with 1 molecule 0.11 eV lower and the layer with a hole 0.12 eV lower. DFT relaxed each such form, in which molecules or protons have moved. The energies below are the lowest forms', but the structures, their other properties and the run times are the first search's."}, "known_errors": ["This method's transition states missed our check against measurements: r²SCAN+rVV10 put 18 of 19, mostly of small molecules on silicon and metals, lower against the gas than experiments do, and was off by 0.38 eV on average (76% of their mean size, or 3.7 decades in a rate at 250 °C), and rev-vdW-DF2 by 0.30 eV (59%). A second check judged r²SCAN+rVV10's mean errors by pass marks that we fixed beforehand. Its measurements are mostly of small molecules, and its desorptions mostly of weakly bound ones, near 200 K. The 55 free-energy barriers to desorption from metals were 22% off, mostly too high, which passes, but is no better than guessing one value for all (rev-vdW-DF2 was 30% off, mostly too low, and misses). Without Au and Ag r²SCAN+rVV10's error is 32%, which would miss. The 31 on bare oxides and graphite were 18% off, which passes (rev-vdW-DF2 was 29% off, and misses). The 20 prefactors of desorption were 1.5 decades off, mostly too high, which only just passes, but is no better than guessing one value for all. The 16 free-energy barriers to a first reaction on metals were 26% off, mostly too low, which misses (rev-vdW-DF2 was 26% off, mostly too low, and misses). The 14 free-energy barriers to a layer's decomposition on metals were 51% off, mostly too high, which misses, and is no better than guessing one value for all (rev-vdW-DF2 was 50% off, and misses). The worst was four times too high, in a perfect layer that left its fragments no free site, and 3 more layers gave no value. The 10 chances that a precursor reacts at a collision were 4.2 decades off, too high in 8, which misses, and is no better than guessing one value for all (rev-vdW-DF2 was 4.0 decades off, too high in 8, and misses). About half of those references are our estimates from the dose that saturates a face, whereas the calculation is for its best site. The 12 chances that H₂ or CH₄ reacts at a collision with a metal were 1.6 decades off, too high in 12, which passes (rev-vdW-DF2 was 1.0 decades off, too high in 10, and passes). The 43 full layers' densities were 27% off, which misses. On metals the outcome was right for 42 of 43 molecules that react on heating, and 18 of 27 that leave whole, which misses. Another 5 of its slowest cases hadn't ended. No rate was checked for a precursor of Mo, Ru or Hf, on a native oxide, or for any precursor on a layer.", "Of 30 random early layers that were searched again, twice as hard and from another seed, 28 (nine on conductors) were compared in r²SCAN+rVV10, as the other two had since been given another form. The full layer's count changed in 10 (36%), by one molecule in seven and by two in three, so its density is rough. At the same coverage the mean energy of adding moved by 0.05 eV on average (4% of its mean size), either way. The first molecule's moved by over 0.1 eV in five, and by 0.69 eV (32%) at most.", "This is one patch of 1.1 nm² of one glass, whose sites differ from each other and from other patches'.", "Every molecule takes one form, that of the first on the clean face, and counts only if it lies about as close to the face as that. Later reactions, such as further bonds to the face or cross-links, are left out, as are the barriers to adding each molecule. The cell holds a whole number of molecules, so the density comes in steps of 0.90 per nm². A real layer has disorder and gaps that so small a cell can't show.", "Energies are electronic ones, extrapolated to no smearing, with no zero-point, thermal or entropy terms and no spin–orbit coupling. They hold for this slab and coverage, and the slab's size wasn't varied for this case.", "These are calculated steps on ideal slabs, and no forecast of whether or where a film grows, even where the methods agree. A rule that we built on such steps called 22 of 50 published cases of selective deposition rightly (44%), where always saying “no selectivity” gets 25.", "The Al₂O₃ slab isn't in its lowest form. The values here count from the slab as it was prepared, unless they say otherwise."], "coverages": {"about": "An energy of adding is the equation's, for each molecule that was added since the row before, and is negative where that is favourable. Heights are those of each molecule's top atom above the clean face's four highest heavy atoms. The hidden share and the widest opening (a circle's diameter) are of the molecules' van der Waals spheres, seen from straight above. The spacing is the mean distance to the nearest molecule's foot. Charges are Bader's, for each molecule's largest fragment. All but the energies are r²SCAN+rVV10's.", "in_order": [{"molecules": 0, "per_nm2": 0.0, "protons_on_the_face": {"O–H": 8}, "dipole_e_Å": -0.24, "levels_from_the_vacuum_eV": {"highest_filled": -6.73, "lowest_empty": -2.13}}, {"molecules": 1, "per_nm2": 0.9, "energy_of_adding_eV": {"r²SCAN+rVV10": -1.49, "rev-vdW-DF2": -1.36, "optB88-vdW": -1.55, "HSE06-D3(BJ)": -1.55, "ωB97M-V": -1.46}, "bonds_to_the_face": {"Si–O": {"for_each_molecule": 1.0, "mean_Å": 1.61}}, "hydrogen_bonds": {"the face's O–H to its N": {"for_each_molecule": 2.0, "mean_Å": 2.11}}, "heights_Å": [3.7], "spacing_Å": 10.4, "hidden_share": 0.37, "widest_opening_Å": 7.0, "charge_e": 0.87, "protons_on_the_face": {"O–H": 7}, "dipole_e_Å": -0.19, "levels_from_the_vacuum_eV": {"highest_filled": -5.71, "lowest_empty": -2.05}}, {"molecules": 2, "per_nm2": 1.8, "is": "the full layer", "bonds_to_the_face": {"Si–O": {"for_each_molecule": 1.0, "mean_Å": 1.65}}, "hydrogen_bonds": {"the face's O–H to its N": {"for_each_molecule": 1.0, "mean_Å": 2.12}}, "heights_Å": [3.5, 3.7], "spacing_Å": 6.4, "hidden_share": 0.73, "widest_opening_Å": 3.0, "charge_e": 0.86, "protons_on_the_face": {"O–H": 6}, "dipole_e_Å": -0.13, "levels_from_the_vacuum_eV": {"highest_filled": -5.26, "lowest_empty": -1.92}}, {"molecules": 3, "per_nm2": 2.7, "is": "one more than the full layer", "bonds_to_the_face": {"Si–O": {"for_each_molecule": 1.0, "mean_Å": 1.64}}, "heights_Å": [3.8, 4.3, 4.6], "spacing_Å": 4.8, "hidden_share": 0.9, "widest_opening_Å": 2.2, "charge_e": 0.83, "protons_on_the_face": {"O–H": 5}, "dipole_e_Å": -0.16, "levels_from_the_vacuum_eV": {"highest_filled": -4.62, "lowest_empty": -1.99}}]}, "full_layer": {"criterion": "By our own criterion the layer is full once further molecules would each gain over 0.8 eV less than the first, on average. That includes 0.3 eV, as its first molecule lies deeper than in the separate calculation on the clean face. The rest is the least limit that we use.", "molecules": 2, "per_nm2": 1.8, "count_by_each_method_among_the_listed_coverages": {"r²SCAN+rVV10": 2, "rev-vdW-DF2": 2, "optB88-vdW": 2, "HSE06-D3(BJ)": 2, "ωB97M-V": 2}}, "values": [{"quantity": "the energy of adding the first molecule", "eV": {"r²SCAN+rVV10": -1.49, "rev-vdW-DF2": -1.36, "optB88-vdW": -1.55, "HSE06-D3(BJ)": -1.55, "ωB97M-V": -1.46}, "agreement": "The slab's 5 methods with dispersion agree on the sign, and span 0.19 eV, or 13% of r²SCAN+rVV10's value."}, {"quantity": "the mean energy of adding a molecule, up to the full layer", "eV": {"r²SCAN+rVV10": -1.32, "rev-vdW-DF2": -1.2, "optB88-vdW": -1.42, "HSE06-D3(BJ)": -1.39, "ωB97M-V": -1.36}, "agreement": "The slab's 5 methods with dispersion agree on the sign, and span 0.22 eV, or 17% of r²SCAN+rVV10's value."}], "structure": {"about": "The full layer as r²SCAN+rVV10 relaxed it, in Å, without the hydrogens on carbon. The vacuum lies along +z.", "cell_in_the_plane": [[10.36, 0.0], [-0.07, 10.7]], "molecules": ["Si 2.33 7.90 18.01; C 3.42 8.14 19.50; C 1.84 6.10 17.86; C 1.04 10.26 18.35; N 0.81 8.82 18.17; C -0.10 8.31 19.19", "Si 6.74 1.84 17.92; C 7.79 1.23 19.33; C 5.17 0.86 17.76; C 5.08 4.10 17.94; N 6.39 3.51 18.07; C 7.37 4.44 18.60"], "atoms_of_the_face_that_they_are_bonded_to": "O 7.65 1.54 16.53; O 3.06 8.50 16.71"}, "run_times": ["search for a layer's packing with the learned potential PET-MAD and D3(BJ), 4 runs (129 to 183 atoms): 478 to 870 s each on 32 vCPUs (AMD EPYC, Intel Xeon).", "r²SCAN+rVV10 relaxation, with the learned potential PET-MAD choosing the steps, 3 runs (111 to 128 atoms): 24 to 46 s each on 16 vCPUs (AMD EPYC).", "r²SCAN+rVV10 single point, with a search for lower electronic states, 6 runs (111 to 162 atoms): 44 to 75 s each on 16 vCPUs (AMD EPYC, Intel Xeon).", "anneals by molecular dynamics, and relaxations with a learned potential, and not DFT, 3 runs (128 to 162 atoms): 111 to 178 s each on one shared H100.", "r²SCAN+rVV10 start of a relaxation, with the learned potential PET-MAD choosing the steps, 15 runs (128 to 162 atoms): 39 to 114 s each on 16 vCPUs (AMD EPYC, Intel Xeon).", "r²SCAN+rVV10 relaxation of a molecule in the DFT code, with the learned potential PET-MAD choosing the steps, 2 runs (10 to 27 atoms): 31 to 41 s each on 8 vCPUs (AMD EPYC).", "r²SCAN+rVV10 single point of a molecule in the DFT code, with a search for lower electronic states, 2 runs (10 to 27 atoms): 32 to 43 s each on 8 vCPUs (AMD EPYC).", "search for a layer's weakest molecule with the learned potential PET-MAD and D3(BJ) (147 atoms): 40 s on 16 vCPUs (AMD EPYC).", "rev-vdW-DF2 single point, with a search for lower electronic states, 5 runs (111 to 162 atoms): 30 to 51 s each on 16 vCPUs (AMD EPYC).", "optB88-vdW single point, with a search for lower electronic states, 5 runs (111 to 162 atoms): 28 to 53 s each on 16 vCPUs (AMD EPYC).", "HSE06-D3(BJ) single point, with a search for lower electronic states, 2 runs (111 to 145 atoms): 15 to 16 s each on one H200.", "ωB97M-V single point, with a search for lower electronic states, 3 runs (111 to 162 atoms): 22 to 26 s each on one H200.", "HSE06-D3(BJ) single point, with a search for lower electronic states, 3 runs (128 to 162 atoms): 15 to 27 s each on one H100.", "ωB97M-V single point, with a search for lower electronic states, 2 runs (128 to 145 atoms): 25 s each on one H100.", "rev-vdW-DF2 single point of a molecule in the DFT code, with a search for lower electronic states, 2 runs (10 to 27 atoms): 23 to 36 s each on 8 vCPUs (AMD EPYC).", "optB88-vdW single point of a molecule in the DFT code, with a search for lower electronic states, 2 runs (10 to 27 atoms): 21 to 37 s each on 8 vCPUs (AMD EPYC).", "HSE06-D3(BJ) single point of a molecule in the DFT code, with a search for lower electronic states (27 atoms): 10 s on one H200.", "ωB97M-V single point of a molecule in the DFT code, with a search for lower electronic states (27 atoms): 15 s on one H200.", "HSE06-D3(BJ) single point of a molecule in the DFT code, with a search for lower electronic states (10 atoms): 25 s on 8 vCPUs (AMD EPYC).", "ωB97M-V single point of a molecule in the DFT code, with a search for lower electronic states (10 atoms): 72 s on 8 vCPUs (AMD EPYC)."]}